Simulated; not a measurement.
{"formula": "BaSbCl", "space_group": "P2_1/m", "property": "relaxed structure and formation energy", "method": {"name": "r²SCAN+rVV10", "program": "dft"}, "notes": ["A learned potential took the relaxation's first steps, and DFT finished it. No distortion of lower symmetry was looked for, except any that an order of spins or orbitals brings, so the crystal may be unstable against one.", "The values with spin–orbit coupling rest on a further run, with no atom moved. All the others leave it out.", "The hull is built from a list of measured and predicted phases of these elements, in the same method. Most of those were relaxed by a learned potential and then loosely by DFT, which in a few left the potential's cell as it was.", "The formation energy is relative to bcc Ba, rhombohedral Sb and Cl₂ molecules.", "Our list of phases has no other structure of this formula, so none was compared.", "Its two gaps alone don't show whether spin–orbit coupling has inverted the bands."], "caution": "Some of these results are doubtful; see the notes after them.", "values": {"formation_energy_eV_per_atom": -1.977, "energy_above_hull_meV_per_atom": 0, "cohesive_energy_eV_per_atom": 4.09, "band_gap_eV": 0.0, "states_at_fermi_level_per_eV_per_atom": 0.006, "unenhanced_sommerfeld_coefficient_mJ_per_K2_per_mol_of_atoms": 0.013, "density_g_per_cm3": 5.16, "volume_Å3_per_atom": 31.61, "magnetic_order": "none", "formation_energy_with_spin_orbit_eV_per_atom": -1.977, "band_gap_with_spin_orbit_eV": 0.14, "dimensions_of_bonding": 3, "is_polar": false, "nearest_neighbours_Å": {"Sb–Sb": 2.91, "Ba–Cl": 3.2}, "neighbours": {"Ba": "5 Cl (1 at 3.20, 2 at 3.25 and 2 at 3.26 Å) and 4 Sb (1 at 3.52 and 3 at 3.59 Å)", "Sb": "4 Sb (2 at 2.91 and 2 at 3.36 Å, the nearest two 97° apart) and 4 Ba (1 at 3.52 and 3 at 3.59 Å)", "Cl": "5 Ba (1 at 3.20, 2 at 3.25 and 2 at 3.26 Å) [ClBa₅ square pyramid]"}, "lowest_mixture_of_other_formulas": [{"formula": "BaCl2", "space_group": "Pnma", "share_of_atoms": 0.5, "formation_energy_eV_per_atom": -3.03, "structure_is_from": "the Materials Project"}, {"formula": "BaSb2", "space_group": "P2_1/m", "share_of_atoms": 0.5, "formation_energy_eV_per_atom": -0.903, "structure_is_from": "the Materials Project"}], "energy_above_that_mixture_meV_per_atom": -10}, "structure": {"cell": {"a": 4.47, "b": 4.369, "c": 9.713, "beta": 91.09}, "sites": [["Ba", "2e", 0.2391, 0.25, 0.2883], ["Sb", "2e", 0.7153, 0.25, 0.0034], ["Cl", "2e", 0.2551, 0.25, 0.6175]], "relaxed_in": "r²SCAN+rVV10", "before_relaxation": {"source": "a guess, made by putting other elements into another crystal's structure, and relaxing or resizing it with learned potentials", "space_group": "P2_1/m", "cell": {"a": 4.445, "b": 4.397, "c": 9.793, "beta": 90.72}, "sites": [["Ba", "2e", 0.2456, 0.25, 0.287], ["Sb", "2e", 0.7258, 0.25, 0.0016], ["Cl", "2e", 0.25, 0.25, 0.6166]]}}, "notes_on_the_results": {"notes": ["The states at the Fermi level are averaged over about 0.1 eV. The mesh of k-points doesn't resolve so few, so they and the Sommerfeld coefficient are only rough.", "Through its 5 Cl, Ba shares edges with 8 Ba, and corners with 4 Ba (Ba–Cl–Ba 147°). That count leaves out Sb.", "The relaxed crystal is itself among the listed phases, one built by analogy with a form of BaSbBr.", "No moments survive from a start with parallel spins.", "It has no gap, as the valence and conduction bands overlap, by at least 0.05 eV.", "Its bands, in r²SCAN+rVV10, touch or overlap only slightly, and that functional can close a real gap."], "on_the_method": {"known_error": "On compounds with a large volume per atom in our tests, it missed measured formation enthalpies by 0.06 eV per atom and volumes by 1.7% on average. Its competing phases and elements may have used any of our builds. Put on one zero, their energies agreed within 0.13 meV per atom in nine of ten, but about one magnetic run in fifty ended in another state."}}, "run_times": {"relaxation_and_ground_state": ["The learned potential PET-MAD, first guess at the structure, which DFT may not use (6 atoms): 13 s on 4 vCPUs (AMD EPYC).", "r²SCAN+rVV10 single point, 2 runs (6 atoms): 9 s (48 k-points, spin-polarised) and 16 s (196 k-points) on 4 vCPUs (Intel Xeon).", "r²SCAN+rVV10 relaxation (6 atoms, 100 k-points, 8 steps): 14 s on 16 vCPUs (Intel Xeon).", "r²SCAN+rVV10 single point with band energies, 2 runs (6 atoms, 120 k-points): 8 s (bands at 190 k-points) and 24 s (bands at 1,120 k-points) on 16 vCPUs (Intel Xeon).", "r²SCAN+rVV10 single point with band energies, 5 runs (6 atoms, 120 k-points): from 13 s (bands at 46 k-points) to 23 s (bands at 45 k-points) on 4 vCPUs (Intel Xeon), summing to 94 s.", "r²SCAN+rVV10 single point with density of states (6 atoms, 120 k-points, 960-point k-mesh for the density of states): 14 s on 16 vCPUs (Intel Xeon).", "r²SCAN+rVV10+SOC single point with density of states (6 atoms, 120 k-points, 960-point k-mesh for the density of states): 45 s on 16 vCPUs (Intel Xeon).", "r²SCAN+rVV10+SOC single point with band energies, 2 runs (6 atoms, 120 k-points): 15 s (bands at 15 k-points) and 27 s (with a search for the band edges over many further k-points) on 16 vCPUs (Intel Xeon).", "Together these used 48 vCPU-minutes."]}}